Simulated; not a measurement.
{"formula": "Li2B4O7", "space_group": "I4_1cd", "property": "permittivity and refractive index", "units": {}, "notes": ["The starting structure is a measured one from the Crystallography Open Database, with 52 atoms in the primitive cell.", "A method without structure_from relaxed the crystal itself. Its time sums all of its runs on this crystal, with any search of magnetic orders. A method with structure_from starts from that ground state, whose runs its time leaves out, and so does one with relaxed_again_from, which then relaxes the crystal by its own method. Runs on elements and free atoms, which many crystals share, are mostly left out too. Machines differ, so like runs' times can differ severalfold. K-points are counted before symmetry."], "notes_on_several_methods": [{"methods": ["B3LYP", "HSE06", "HSE06+D3", "HSEsol", "PBE0", "r²SCAN0", "r²SCANh"], "note": "The force constants come from a coarser k-mesh than usual, and are corrected by the change that r²SCAN shows between the two."}], "calculated": {"the local density approximation": [{"method": "LDA", "program": "our DFT code", "structure_from": "LDA", "calculation": "the dielectric response", "qualified_as": {"refractive index": "of the electrons alone, at long wavelengths", "birefringence": "of the electrons alone, at long wavelengths; in size"}, "values": {"static permittivity": 6.8, "electronic permittivity": 2.69, "refractive index": 1.64, "birefringence": 0.0594}, "details": {"static permittivity": "a mean over directions, with 7 along a and 6.41 along c of the calculated I4_1cd cell", "electronic permittivity": "a mean over directions, with 2.76 along a and 2.56 along c of the calculated I4_1cd cell", "refractive index": "a mean over directions, with 1.66 along a and 1.6 along c of the calculated I4_1cd cell"}, "vCPU_hours": 3.3, "longest_run": "Our DFT code, LDA DFPT Γ-point phonons, permittivity and Born charges with their ground state (52 atoms, 3×3×3 k-mesh): 12 min on 16 vCPUs (Intel Xeon)"}], "GGAs": [{"method": "BLYP", "program": "our DFT code", "structure_from": "BLYP", "calculation": "the dielectric response", "qualified_as": {"refractive index": "of the electrons alone, at long wavelengths", "birefringence": "of the electrons alone, at long wavelengths; in size"}, "values": {"static permittivity": 5.63, "electronic permittivity": 2.46, "refractive index": 1.57, "birefringence": 0.0535}, "details": {"static permittivity": "a mean over directions, with 5.67 along a and 5.56 along c of the calculated I4_1cd cell", "electronic permittivity": "a mean over directions, with 2.52 along a and 2.35 along c of the calculated I4_1cd cell", "refractive index": "a mean over directions, with 1.59 along a and 1.53 along c of the calculated I4_1cd cell"}, "vCPU_hours": 1.7, "longest_run": "Our DFT code, BLYP DFPT Γ-point phonons, permittivity and Born charges with their ground state (52 atoms, 16 k-points): 6.5 min on 16 vCPUs (AMD EPYC)"}, {"method": "PBE", "program": "our DFT code", "structure_from": "PBE", "calculation": "the dielectric response", "qualified_as": {"refractive index": "of the electrons alone, at long wavelengths", "birefringence": "of the electrons alone, at long wavelengths; in size"}, "values": {"static permittivity": 5.74, "electronic permittivity": 2.53, "refractive index": 1.59, "birefringence": 0.0566}, "details": {"static permittivity": "a mean over directions, with 5.8 along a and 5.62 along c of the calculated I4_1cd cell", "electronic permittivity": "a mean over directions, with 2.59 along a and 2.41 along c of the calculated I4_1cd cell", "refractive index": "a mean over directions, with 1.61 along a and 1.55 along c of the calculated I4_1cd cell"}, "vCPU_hours": 3.7, "longest_run": "Our DFT code, PBE DFPT Γ-point phonons, permittivity and Born charges with their ground state (52 atoms, 3×3×3 k-mesh): 14 min on 16 vCPUs (Intel Xeon)"}, {"method": "PBEsol", "program": "our DFT code", "structure_from": "PBEsol", "calculation": "the dielectric response", "qualified_as": {"refractive index": "of the electrons alone, at long wavelengths", "birefringence": "of the electrons alone, at long wavelengths; in size"}, "values": {"static permittivity": 6.23, "electronic permittivity": 2.62, "refractive index": 1.62, "birefringence": 0.0587}, "details": {"static permittivity": "a mean over directions, with 6.33 along a and 6.03 along c of the calculated I4_1cd cell", "electronic permittivity": "a mean over directions, with 2.68 along a and 2.5 along c of the calculated I4_1cd cell", "refractive index": "a mean over directions, with 1.64 along a and 1.58 along c of the calculated I4_1cd cell"}, "vCPU_hours": 2.2, "longest_run": "Our DFT code, PBEsol DFPT Γ-point phonons, permittivity and Born charges with their ground state (52 atoms, 3×3×3 k-mesh): 8.3 min on 16 vCPUs (AMD EPYC)"}, {"method": "revPBE", "program": "our DFT code", "structure_from": "revPBE", "calculation": "the dielectric response", "qualified_as": {"refractive index": "of the electrons alone, at long wavelengths", "birefringence": "of the electrons alone, at long wavelengths; in size"}, "values": {"static permittivity": 5.67, "electronic permittivity": 2.46, "refractive index": 1.57, "birefringence": 0.0551}, "details": {"static permittivity": "a mean over directions, with 5.7 along a and 5.63 along c of the calculated I4_1cd cell", "electronic permittivity": "a mean over directions, with 2.52 along a and 2.35 along c of the calculated I4_1cd cell", "refractive index": "a mean over directions, with 1.59 along a and 1.53 along c of the calculated I4_1cd cell"}, "vCPU_hours": 2.8, "longest_run": "Our DFT code, revPBE DFPT Γ-point phonons, permittivity and Born charges with their ground state (52 atoms, 16 k-points): 10 min on 16 vCPUs (Intel Xeon)"}, {"method": "RPBE", "program": "our DFT code", "structure_from": "RPBE", "calculation": "the dielectric response", "qualified_as": {"refractive index": "of the electrons alone, at long wavelengths", "birefringence": "of the electrons alone, at long wavelengths; in size"}, "caution": "Some of these results are doubtful; see the notes after them.", "values": {"static permittivity": 5.64, "electronic permittivity": 2.45, "refractive index": 1.57, "birefringence": 0.0547}, "details": {"static permittivity": "a mean over directions, with 5.66 along a and 5.6 along c of the calculated I4_1cd cell", "electronic permittivity": "a mean over directions, with 2.51 along a and 2.34 along c of the calculated I4_1cd cell", "refractive index": "a mean over directions, with 1.58 along a and 1.53 along c of the calculated I4_1cd cell"}, "vCPU_hours": 2.8, "longest_run": "Our DFT code, RPBE DFPT Γ-point phonons, permittivity and Born charges with their ground state (52 atoms, 16 k-points): 10 min on 16 vCPUs (AMD EPYC)", "notes_on_the_results": {"notes": ["Its relaxation moved far from the starting structure, so its bonding may differ from the real crystal's."]}}], "GGAs with dispersion forces": [{"method": "PBE+D3", "program": "our DFT code", "structure_from": "PBE+D3", "calculation": "the dielectric response", "qualified_as": {"refractive index": "of the electrons alone, at long wavelengths", "birefringence": "of the electrons alone, at long wavelengths; in size"}, "values": {"static permittivity": 6.72, "electronic permittivity": 2.62, "refractive index": 1.62, "birefringence": 0.0609}, "details": {"static permittivity": "a mean over directions, with 6.89 along a and 6.38 along c of the calculated I4_1cd cell", "electronic permittivity": "a mean over directions, with 2.69 along a and 2.49 along c of the calculated I4_1cd cell", "refractive index": "a mean over directions, with 1.64 along a and 1.58 along c of the calculated I4_1cd cell"}, "vCPU_hours": 1.7, "longest_run": "Our DFT code, PBE+D3 DFPT Γ-point phonons, permittivity and Born charges with their ground state (52 atoms, 3×3×3 k-mesh): 6.2 min on 16 vCPUs (AMD EPYC)"}, {"method": "revPBE+D3", "program": "our DFT code", "structure_from": "revPBE+D3", "calculation": "the dielectric response", "qualified_as": {"refractive index": "of the electrons alone, at long wavelengths", "birefringence": "of the electrons alone, at long wavelengths; in size"}, "values": {"static permittivity": 10.4, "electronic permittivity": 2.65, "refractive index": 1.63, "birefringence": 0.0638}, "details": {"static permittivity": "a mean over directions, with 11.5 along a and 8.27 along c of the calculated I4_1cd cell", "electronic permittivity": "a mean over directions, with 2.71 along a and 2.51 along c of the calculated I4_1cd cell", "refractive index": "a mean over directions, with 1.65 along a and 1.58 along c of the calculated I4_1cd cell"}, "vCPU_hours": 5.2, "longest_run": "Our DFT code, revPBE+D3 DFPT Γ-point phonons, permittivity and Born charges with their ground state (52 atoms, 3×3×3 k-mesh): 19 min on 16 vCPUs (Intel Xeon)"}], "meta-GGAs": [{"method": "r²SCAN", "program": "VASP 6.6.1", "structure_from": "r²SCAN", "calculation": "the dielectric response", "qualified_as": {"refractive index": "of the electrons alone, at long wavelengths", "birefringence": "of the electrons alone, at long wavelengths; in size"}, "notes": ["VASP calculated the response to a field from finite fields, and the vibrations at Γ from displacements in r²SCAN, for the crystal as our DFT code relaxed it."], "values": {"static permittivity": 6.13, "electronic permittivity": 2.51, "refractive index": 1.59, "birefringence": 0.052}, "details": {"static permittivity": "a mean over directions, with 6.27 along a and 5.87 along c of the calculated I4_1cd cell", "electronic permittivity": "a mean over directions, with 2.57 along a and 2.4 along c of the calculated I4_1cd cell", "refractive index": "a mean over directions, with 1.6 along a and 1.55 along c of the calculated I4_1cd cell"}}, {"method": "r²SCAN", "program": "our DFT code", "structure_from": "r²SCAN", "calculation": "the dielectric response", "qualified_as": {"refractive index": "of the electrons alone, at long wavelengths", "birefringence": "of the electrons alone, at long wavelengths; in size"}, "values": {"static permittivity": 6.18, "electronic permittivity": 2.51, "refractive index": 1.58, "birefringence": 0.0526}, "details": {"static permittivity": "a mean over directions, with 6.29 along a and 5.94 along c of the calculated I4_1cd cell", "electronic permittivity": "a mean over directions, with 2.57 along a and 2.4 along c of the calculated I4_1cd cell", "refractive index": "a mean over directions, with 1.6 along a and 1.55 along c of the calculated I4_1cd cell"}, "vCPU_hours": 5.2, "longest_run": "Our DFT code, r²SCAN DFPT Γ-point phonons, permittivity and Born charges with their ground state (52 atoms, 3×3×3 k-mesh): 19 min on 16 vCPUs (Intel Xeon)"}, {"method": "r²SCAN", "program": "our DFT code", "structure_from": "r²SCAN+rVV10", "calculation": "the dielectric response", "qualified_as": {"refractive index": "of the electrons alone, at long wavelengths", "birefringence": "of the electrons alone, at long wavelengths; in size"}, "values": {"electronic permittivity": 2.56, "refractive index": 1.6, "birefringence": 0.0546}, "details": {"electronic permittivity": "a mean over directions, with 2.61 along a and 2.44 along c of the calculated I4_1cd cell", "refractive index": "a mean over directions, with 1.62 along a and 1.56 along c of the calculated I4_1cd cell"}, "vCPU_hours": 22, "longest_run": "Our DFT code, r²SCAN+rVV10 finite-difference Γ-point phonons with their ground state (52 atoms, 3×3×3 k-mesh): 81 min on 16 vCPUs (AMD EPYC)", "time_is_shared_with": ["r²SCAN+rVV10"]}, {"method": "r²SCAN", "program": "our DFT code", "structure_from": "r²SCAN+D4", "calculation": "the dielectric response", "qualified_as": {"refractive index": "of the electrons alone, at long wavelengths", "birefringence": "of the electrons alone, at long wavelengths; in size"}, "values": {"electronic permittivity": 2.54, "refractive index": 1.59, "birefringence": 0.0537}, "details": {"electronic permittivity": "a mean over directions, with 2.6 along a and 2.43 along c of the calculated I4_1cd cell", "refractive index": "a mean over directions, with 1.61 along a and 1.56 along c of the calculated I4_1cd cell"}, "vCPU_hours": 5.3, "longest_run": "Our DFT code, r²SCAN+D4 finite-difference Γ-point phonons with their ground state (52 atoms, 3×3×3 k-mesh): 16 min on 16 vCPUs (AMD EPYC)", "time_is_shared_with": ["r²SCAN+D4"]}, {"method": "r²SCAN+D3", "program": "our DFT code", "structure_from": "r²SCAN+D3", "calculation": "the dielectric response", "qualified_as": {"refractive index": "of the electrons alone, at long wavelengths", "birefringence": "of the electrons alone, at long wavelengths; in size"}, "values": {"static permittivity": 6.86, "electronic permittivity": 2.55, "refractive index": 1.6, "birefringence": 0.0541}, "details": {"static permittivity": "a mean over directions, with 7.08 along a and 6.44 along c of the calculated I4_1cd cell", "electronic permittivity": "a mean over directions, with 2.61 along a and 2.43 along c of the calculated I4_1cd cell", "refractive index": "a mean over directions, with 1.61 along a and 1.56 along c of the calculated I4_1cd cell"}, "vCPU_hours": 4.5, "longest_run": "Our DFT code, r²SCAN+D3 DFPT Γ-point phonons, permittivity and Born charges with their ground state (52 atoms, 3×3×3 k-mesh): 17 min on 16 vCPUs (Intel Xeon)"}, {"method": "r²SCAN+D4", "program": "our DFT code", "structure_from": "r²SCAN+D4", "calculation": "the dielectric response", "values": {"static permittivity": 6.74}, "details": {"static permittivity": "a mean over directions, with 6.93 along a and 6.37 along c of the calculated I4_1cd cell"}, "vCPU_hours": 5.3, "longest_run": "Our DFT code, r²SCAN+D4 finite-difference Γ-point phonons with their ground state (52 atoms, 3×3×3 k-mesh): 16 min on 16 vCPUs (AMD EPYC)", "time_is_shared_with": ["r²SCAN"]}, {"method": "r²SCAN+rVV10", "program": "our DFT code", "structure_from": "r²SCAN+rVV10", "calculation": "the dielectric response", "values": {"static permittivity": 7.2}, "details": {"static permittivity": "a mean over directions, with 7.47 along a and 6.65 along c of the calculated I4_1cd cell"}, "vCPU_hours": 22, "longest_run": "Our DFT code, r²SCAN+rVV10 finite-difference Γ-point phonons with their ground state (52 atoms, 3×3×3 k-mesh): 81 min on 16 vCPUs (AMD EPYC)", "time_is_shared_with": ["r²SCAN"]}], "hybrid functionals": [{"method": "B3LYP", "program": "our DFT code", "structure_from": "B3LYP", "calculation": "the dielectric response", "qualified_as": {"refractive index": "of the electrons alone, at long wavelengths", "birefringence": "of the electrons alone, at long wavelengths; in size"}, "values": {"static permittivity": 5.39, "electronic permittivity": 2.38, "refractive index": 1.54, "birefringence": 0.0503}, "details": {"static permittivity": "a mean over directions, with 5.42 along a and 5.33 along c of the calculated I4_1cd cell", "electronic permittivity": "a mean over directions, with 2.43 along a and 2.28 along c of the calculated I4_1cd cell", "refractive index": "a mean over directions, with 1.56 along a and 1.51 along c of the calculated I4_1cd cell"}, "vCPU_hours": 27, "longest_run": "Our DFT code, B3LYP DFPT Γ-point phonons with their ground state (52 atoms, 2×2×2 k-mesh): 72 min on 16 vCPUs (Intel Xeon)"}, {"method": "HSE06", "program": "our DFT code", "structure_from": "HSE06", "calculation": "the dielectric response", "qualified_as": {"refractive index": "of the electrons alone, at long wavelengths", "birefringence": "of the electrons alone, at long wavelengths; in size"}, "values": {"static permittivity": 5.47, "electronic permittivity": 2.41, "refractive index": 1.55, "birefringence": 0.0518}, "details": {"static permittivity": "a mean over directions, with 5.51 along a and 5.39 along c of the calculated I4_1cd cell", "electronic permittivity": "a mean over directions, with 2.46 along a and 2.3 along c of the calculated I4_1cd cell", "refractive index": "a mean over directions, with 1.57 along a and 1.52 along c of the calculated I4_1cd cell"}, "vCPU_hours": 18, "longest_run": "Our DFT code, HSE06 DFPT Γ-point phonons with their ground state (52 atoms, 2×2×2 k-mesh): 39 min on 16 vCPUs (AMD EPYC)"}, {"method": "HSE06+D3", "program": "our DFT code", "structure_from": "HSE06+D3", "calculation": "the dielectric response", "qualified_as": {"refractive index": "of the electrons alone, at long wavelengths", "birefringence": "of the electrons alone, at long wavelengths; in size"}, "values": {"static permittivity": 6.35, "electronic permittivity": 2.49, "refractive index": 1.58, "birefringence": 0.0559}, "details": {"static permittivity": "a mean over directions, with 6.5 along a and 6.05 along c of the calculated I4_1cd cell", "electronic permittivity": "a mean over directions, with 2.55 along a and 2.37 along c of the calculated I4_1cd cell", "refractive index": "a mean over directions, with 1.6 along a and 1.54 along c of the calculated I4_1cd cell"}, "vCPU_hours": 21, "longest_run": "Our DFT code, HSE06+D3 DFPT Γ-point phonons with their ground state (52 atoms, 2×2×2 k-mesh): 43 min on 16 vCPUs (AMD EPYC)"}, {"method": "HSEsol", "program": "our DFT code", "structure_from": "HSEsol", "calculation": "the dielectric response", "qualified_as": {"refractive index": "of the electrons alone, at long wavelengths", "birefringence": "of the electrons alone, at long wavelengths; in size"}, "values": {"static permittivity": 5.77, "electronic permittivity": 2.47, "refractive index": 1.57, "birefringence": 0.0532}, "details": {"static permittivity": "a mean over directions, with 5.84 along a and 5.65 along c of the calculated I4_1cd cell", "electronic permittivity": "a mean over directions, with 2.52 along a and 2.36 along c of the calculated I4_1cd cell", "refractive index": "a mean over directions, with 1.59 along a and 1.54 along c of the calculated I4_1cd cell"}, "vCPU_hours": 21, "longest_run": "Our DFT code, HSEsol DFPT Γ-point phonons with their ground state (52 atoms, 2×2×2 k-mesh): 44 min on 16 vCPUs (AMD EPYC)"}, {"method": "PBE0", "program": "our DFT code", "structure_from": "PBE0", "calculation": "the dielectric response", "qualified_as": {"refractive index": "of the electrons alone, at long wavelengths", "birefringence": "of the electrons alone, at long wavelengths; in size"}, "values": {"static permittivity": 5.48, "electronic permittivity": 2.41, "refractive index": 1.55, "birefringence": 0.0518}, "details": {"static permittivity": "a mean over directions, with 5.53 along a and 5.4 along c of the calculated I4_1cd cell", "electronic permittivity": "a mean over directions, with 2.46 along a and 2.3 along c of the calculated I4_1cd cell", "refractive index": "a mean over directions, with 1.57 along a and 1.52 along c of the calculated I4_1cd cell"}, "vCPU_hours": 27, "longest_run": "Our DFT code, PBE0 DFPT Γ-point phonons with their ground state (52 atoms, 2×2×2 k-mesh): 67 min on 16 vCPUs (Intel Xeon)"}, {"method": "r²SCAN0", "program": "our DFT code", "structure_from": "r²SCAN0", "calculation": "the dielectric response", "qualified_as": {"refractive index": "of the electrons alone, at long wavelengths", "birefringence": "of the electrons alone, at long wavelengths; in size"}, "values": {"static permittivity": 5.93, "electronic permittivity": 2.42, "refractive index": 1.55, "birefringence": 0.0498}, "details": {"static permittivity": "a mean over directions, with 6.02 along a and 5.75 along c of the calculated I4_1cd cell", "electronic permittivity": "a mean over directions, with 2.47 along a and 2.31 along c of the calculated I4_1cd cell", "refractive index": "a mean over directions, with 1.57 along a and 1.52 along c of the calculated I4_1cd cell"}, "vCPU_hours": 27, "longest_run": "Our DFT code, r²SCAN0 DFPT Γ-point phonons with their ground state (52 atoms, 2×2×2 k-mesh): 78 min on 16 vCPUs (AMD EPYC)"}, {"method": "r²SCANh", "program": "our DFT code", "structure_from": "r²SCANh", "calculation": "the dielectric response", "qualified_as": {"refractive index": "of the electrons alone, at long wavelengths", "birefringence": "of the electrons alone, at long wavelengths; in size"}, "values": {"static permittivity": 6.07, "electronic permittivity": 2.47, "refractive index": 1.57, "birefringence": 0.0514}, "details": {"static permittivity": "a mean over directions, with 6.18 along a and 5.86 along c of the calculated I4_1cd cell", "electronic permittivity": "a mean over directions, with 2.52 along a and 2.36 along c of the calculated I4_1cd cell", "refractive index": "a mean over directions, with 1.59 along a and 1.54 along c of the calculated I4_1cd cell"}, "vCPU_hours": 32, "longest_run": "Our DFT code, r²SCANh DFPT Γ-point phonons with their ground state (52 atoms, 2×2×2 k-mesh): 90 min on 16 vCPUs (AMD EPYC)"}]}}